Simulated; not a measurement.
{"formula": "BiSeI", "space_group": "Pnma", "property": "an insulator's gap by self-consistent GW, the same whatever the starting functional", "method": {"name": "QSGW, starting from the crystal as relaxed in r²SCAN+rVV10", "program": "VASP 6.6.1; our DFT code", "as_run": ["QSGW, by VASP on top of our DFT code's G₀W₀, on the structure that r²SCAN+rVV10 relaxed in our DFT code, without spin–orbit coupling or phonons. Starting from HSE06, the levels and orbitals are iterated in both G and the screening."], "by_quantity": ["band gap, least direct gap: QSGW"], "in_general": "Quasiparticle self-consistent GW iterates the levels and orbitals until they reproduce themselves, so it doesn't depend on the starting functional. Its screening lacks the attraction between electrons and holes and is too weak, so its gaps were 0.55 eV wider than measured ones on average over 154 crystals (Großmann and colleagues, 2025). Spin–orbit coupling and phonons, which both narrow gaps, are left out. Our DFT code calculates the first step and VASP the further cycles. Our own scripts extrapolate the first step in plane waves and k-points, add the cycles' change, corrected for their coarse mesh, and interpolate onto denser bands."}, "notes": ["QSGW, by VASP on top of our DFT code's G₀W₀, on the structure that r²SCAN+rVV10 relaxed in our DFT code, without spin–orbit coupling or phonons. Starting from HSE06, the levels and orbitals are iterated in both G and the screening."], "structure": {"cell": {"a": 8.795, "b": 4.226, "c": 10.663}, "sites": [["Bi", "4c", 0.1256, 0.25, 0.1285], ["Se", "4c", 0.3313, 0.25, 0.4511], ["I", "4c", 0.0152, 0.25, 0.6735]], "relaxed_in": "r²SCAN+rVV10", "starting_structure": "a measured one from the Crystallography Open Database"}, "values": {"band_gap_by_QSGW_in_eV": 2.61, "least_direct_gap_by_QSGW_in_eV": 2.64}, "notes_on_the_results": {"notes": ["Band gap by QSGW: 2.61 eV, indirect, from a point near k = (0.01, 0, 0.42) to a point near k = (0.3, 0.01, 0.38). At their nearest, the two edges' k-points lie 0.21 Å⁻¹ apart. The least direct gap is 2.64 eV, at a point near k = (0.28, 0, 0.36). Other k-points, in another valley or along a flat band, lie so near an edge in energy that whether the gap is direct is too close to tell. Taken at face value, the valence band is 0.02 eV lower at a point near k = (0.33, 0, 0.22) than at a point near k = (0.01, 0, 0.42). Here k is in the reciprocal axes of the conventional cell.", "Between the two edge states HSE06 gives a gap of 2.16 eV, one step of GW from it gives 2.45 and QSGW gives 2.61.", "Spin–orbit coupling narrows r²SCAN's gap by 0.73 eV, which isn't included."], "on_the_method": {"caveats": ["The numerical error is about ±0.14 eV, its largest part from interpolating between the mesh's k-points."], "uncertainty_of_the_calculation": {"band gap": "0.14 eV"}}}, "run_times": {"this_calculation": ["Our DFT code, G₀W₀@HSE06 quasiparticle energies with their ground state (12 atoms, 6 k-points, 996 bands, 100 eV screening cutoff): 2.2 min on 4 vCPUs (AMD EPYC).", "Our DFT code, G₀W₀@HSE06 quasiparticle energies with their ground state (12 atoms, 20 k-points, 996 bands, 100 eV screening cutoff): 92 s on 16 vCPUs (AMD EPYC).", "Our DFT code, G₀W₀@r²SCAN quasiparticle energies with their ground state, 3 runs (12 atoms, 2 k-points): from 19 s (996 bands, 100 eV screening cutoff) to 95 s (2,019 bands, 165 eV screening cutoff) on 4 vCPUs (AMD EPYC), summing to 2.5 min.", "Our DFT code, G₀W₀@r²SCAN quasiparticle energies with their ground state (12 atoms, 2 k-points, 3,885 bands, 260 eV screening cutoff): 84 s on 16 vCPUs (AMD EPYC).", "Our DFT code, r²SCAN+rVV10 single point with band energies, 2 runs (12 atoms, 36 k-points): 8 s (bands at 1 k-point) and 18 s (bands at 10 k-points) on 4 vCPUs (AMD EPYC).", "Our DFT code, r²SCAN single point, 2 runs (12 atoms): 11 s (36 k-points) and 19 s (108 k-points) on 4 vCPUs (AMD EPYC).", "Our DFT code, r²SCAN single point with band energies (12 atoms, 36 k-points, bands at 67 k-points): 10 s on 16 vCPUs (Intel Xeon).", "Our DFT code, r²SCAN single point with band energies, 5 runs (12 atoms, 36 k-points): from 21 s (bands at 10 k-points) to 37 s (bands at 24 k-points) on 4 vCPUs (AMD EPYC), summing to 2.3 min.", "Our DFT code, r²SCAN+SOC single point with band energies (12 atoms, 36 k-points, with a search for the band edges over many further k-points): 38 s on 16 vCPUs (AMD EPYC)."]}}